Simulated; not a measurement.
{"film": "amorphous In–Ga–Zn oxide (In:Ga:Zn = 4:1:1)", "defect": "one H in an oxygen vacancy", "method": "Plane-wave PAW DFT in VASP 6.6.1, with the potentials In_d, Ga_d_GW, Zn, O and H, at 450 eV, in a periodic amorphous cell of about 72 metal atoms, made self-consistent at the one k-point (¼, ¼, ¼). Each run begins with a rough one in PBEsol, which in a charged cell gives a BRMIX warning, as it starts from neutral atoms. Every run is a single point at a structure that r²SCAN relaxed in our DFT code, in a cell that a learned potential had quenched. A defect's structure is a minimum from a search about one site. It needn't be the lowest there, nor its charge the stable one. The cell has one defect for about 100 O, and a uniform background cancels any charge. Its O are matched to the perfect film's by the least movement, which also names any vacant site, and a distance from the defect is from the nearest of that site and its H. r²SCAN and LAK are meta-GGAs, and HSE06 is a screened hybrid. A shift is a core electron's binding energy, as XPS sees it, less its element's mean in the perfect cell. An initial-state shift has no hole, and is that of the depth of r²SCAN's 1s level, for the metals too. A shift with the hole comes from the cost in total energy of taking an electron from one atom's O 1s, In 3d, Ga 2p or Zn 2p shell and out of the cell, while the valence electrons relax, without spin, and the atoms and the other core electrons are held. That cost less the 1s level's depth is set against its mean over eight O, or two atoms of that metal, drawn at random from the perfect cell, and the difference is added to the initial-state shift. A defect's cell is aligned with the perfect one on the levels of the half of the atoms that lie furthest from the defect. The atoms described are any hydroxyl's O, the nearest metal to any H on metal and, where electrons are trapped, the nearby metal or pair of metals whose spheres gain most s electrons in r²SCAN. Beside an H, those must also match the metals that hold the electrons in our DFT code. If that leaves no O or no metal, the most changed one is added, which is that within 4 Å whose 1s level the defect moves most, up or down. In, Ga and Zn count as bonded to O within 2.65, 2.35 and 2.5 Å, and to H within 2.45, 2.2 and 2.25, and H to O within 1.3.", "film's_making": "The film is modelled by 7 cubic, periodic and stoichiometric cells of 174 atoms, with no surface and no hydrogen of their own. A learned potential cooled each from a melt, at 10 K/ps from 1,900 to 700 K, at no pressure. 1 more of this film's cells was dropped for beginning to crystallise. r²SCAN relaxed the cells to zero pressure, though a cube keeps a shear stress of about 1 GPa, and aged them: it put a vacancy (neutral, and +2) or a proton at each O, or a hydride beside each metal atom, relaxed, undid that and relaxed again, and kept any form that was over 0.04 eV lower with no O–O or metal–metal bond. A wider search can still find lower ones. A sputtered or ALD film isn't made so, and its structure may differ.", "known_errors": "An initial-state shift can have the wrong sign beside a defect: in our first 450 or so defects, r²SCAN's hole added 0.4 to 1.0 eV at a hydroxyl, and took 0.3 to 1.0 eV from a metal with trapped electrons, 0.2 ± 0.1 from a hydride's metal and 0.1 ± 0.2 from an O beside a vacancy. Beside a charged defect that was alone, with no free carriers, the shifts would be roughly 0.2 eV higher for each positive charge and lower for each negative one, which can be 100% of them, and that isn't added. The few drawn atoms leave the zero of the shifts with a hole unsure by about 0.04 eV, or 8% of a shift of 0.5 eV. In five defects' cells, a cutoff of 600 eV or four k-points moved r²SCAN's shifts by at most 0.01 eV, or 2% of their mean size. Between gases, such shifts were within about 5% of those of PySCF with all electrons, though each metal had only two or three gases. No larger cell was tried, and no second code has repeated a film.", "lab_check": "Against hydroxyls' measured O 1s shifts in eight crystalline hydroxides and oxyhydroxides, r²SCAN's were 14% (0.16 eV) off on average, mostly too small, which passes our bar of 25%. LAK's and HSE06's were 12% off. In amorphous InGaZnO₄, ZnGa₂O₄ and ZnAl₂O₄, seven separations of O 1s from a metal's line, less the same in that metal's own oxide, were 92% (0.23 eV) off in r²SCAN, which misses that bar, though the sources themselves scatter by 0.1 to 0.3 eV. The shifts of metal–metal bonds in GaSe and InSe had the right sign and were 33% too small, but are too few for a test. No shift at a vacancy or a hydride was checked.", "series": "XPS shifts: single H atoms in oxygen vacancies in amorphous In–Ga–Zn oxide (In:Ga:Zn = 4:1:1)", "cell": {"name": "cell 4, site 133", "atoms_with_no_defect": "In48 Ga12 Zn12 O102", "side_Å": 13.05, "film's_density_g/cm³": 6.37}, "charge": "−1", "hydrogen_is": "H on metal", "metals_about_the_vacant_site_in_the_perfect_film": "In3Zn", "atoms_within_4_Å_of_the_defect_or_described_below,_by_their_numbers_in_this_cell,_xyz_in_Å": "the vacant site: -0.11 -0.08 -0.14; H 173: 0.00 0.00 0.00; Zn 65: -0.45 0.61 -1.59; In 33: -1.57 0.03 1.36; In 9: 1.43 1.35 0.66; O 100: 0.42 2.39 -0.88; O 79: -1.47 -0.88 -2.23; O 155: 0.01 1.36 2.36; O 91: 1.48 -0.07 -2.47; O 147: -0.52 -1.45 2.51; O 170: 1.71 -2.39 0.44; O 74: -2.19 1.91 0.78; O 93: -3.02 -0.96 0.19; O 112: 2.43 0.07 2.08; O 154: -1.29 -3.44 -0.05; In 45: -2.67 -2.43 -1.20; In 43: 0.23 -3.28 1.62; O 162: -0.65 1.79 -3.29; In 16: 0.15 -1.44 -3.58; In 2: 1.66 2.09 -2.64; In 44: 3.42 -1.34 0.88; O 137: 3.09 2.04 -0.92; In 10: 0.79 -0.28 3.75; In 28: 1.14 -3.84 -4.41", "about_this_form": ["A wider search in r²SCAN has since found a lower form at this site and charge.", "In r²SCAN this form's highest filled level lies over the conduction edge or within 0.3 eV of it, so in a larger cell the band may take its electrons.", "Its H is bonded as at charge +1, and metals nearby trap the two further electrons. Except in Ga-rich films with no In, such forms nearly always lie over their site's form at +1 in HSE06, even with the Fermi level at the conduction edge.", "The film doesn't go back once this defect is undone, so its changes include a lasting rearrangement."], "atoms": [{"line": "O 1s of atom 170", "is": "the most changed O within 4 Å", "neighbours_(and_how_many_O_each_metal_has)": "In at 2.06 Å (5 O), In at 2.08 Å (6 O), In at 2.12 Å (6 O)", "from_the_defect_Å": 2.97, "in_the_perfect_film": "In at 2.15 Å (5 O), In at 2.16 Å (6 O), In at 2.16 Å (6 O), In at 2.19 Å (6 O)", "moved_from_there_Å": 0.14, "initial-state_shift_in_r²SCAN_eV": -0.5, "of_which_the_change_from_the_perfect_film_eV": -0.86, "shift_with_the_hole_eV": {"r²SCAN": -0.5, "LAK": -0.5, "HSE06": -0.5}}, {"line": "Zn 2p of atom 65", "is": "the nearest metal to an H on metal", "neighbours": "O at 1.92, 2.07, 2.10 and 2.22 Å; H at 1.76 Å; nearest metal In at 2.78 Å", "from_the_defect_Å": 1.64, "in_the_perfect_film": "O at 1.90, 1.96, 1.96, 2.28 and 2.48 Å; nearest metal In at 2.70 Å", "moved_from_there_Å": 0.39, "initial-state_shift_in_r²SCAN_eV": 0.83, "of_which_the_change_from_the_perfect_film_eV": 0.31, "shift_with_the_hole_eV": {"r²SCAN": 0.53, "LAK": 0.53, "HSE06": 0.52}}, {"line": "In 3d of atom 16", "is": "a metal with a share of the trapped electrons", "neighbours": "O at 2.18, 2.21, 2.27 and 2.55 Å; nearest metal In at 2.73 Å", "from_the_defect_Å": 3.71, "in_the_perfect_film": "O at 2.15, 2.15, 2.19, 2.20, 2.25 and 2.25 Å; nearest metal Zn at 2.70 Å", "moved_from_there_Å": 2.24, "s_electrons_gained_in_r²SCAN": 0.24, "initial-state_shift_in_r²SCAN_eV": 0.48, "of_which_the_change_from_the_perfect_film_eV": 0.33, "shift_with_the_hole_eV": {"r²SCAN": -0.15, "LAK": -0.14, "HSE06": -0.21}}, {"line": "In 3d of atom 28", "is": "a metal with a share of the trapped electrons", "neighbours": "O at 2.16, 2.22, 2.25, 2.27 and 2.61 Å; nearest metal In at 2.73 Å", "from_the_defect_Å": 5.83, "in_the_perfect_film": "O at 2.10, 2.14, 2.20, 2.24 and 2.24 Å; nearest metal Zn at 3.20 Å", "moved_from_there_Å": 0.07, "s_electrons_gained_in_r²SCAN": 0.07, "initial-state_shift_in_r²SCAN_eV": 0.34, "of_which_the_change_from_the_perfect_film_eV": -0.26, "shift_with_the_hole_eV": {"r²SCAN": -0.15, "LAK": -0.17, "HSE06": -0.23}}], "other_atoms_within_4_Å": {"columns": "the atom (and its neighbours), its distance from the defect in Å, its initial-state shift in r²SCAN, and the change in that from the perfect film, in eV", "rows": ["In 33 (5 O and 1 H, was 6 O) 2.07 -0.35 0.45", "In 9 (5 O and 1 H, was 5 O) 2.07 0.51 0.31", "O 100 (In3Zn) 2.58 0.42 0.24", "O 79 (In3Zn) 2.62 0.21 0.37", "O 155 (In4) 2.72 -0.26 0.07", "O 91 (In3Zn) 2.81 -0.15 0.03", "O 147 (In4) 2.95 0.15 0.10", "O 74 (In3) 3.01 -0.53 0.26", "O 93 (In3) 3.06 -0.39 0.03", "O 112 (In4) 3.20 0.46 0.01", "O 154 (In4) 3.56 -0.39 -0.46", "In 45 (5 O) 3.64 -0.49 -0.09", "In 43 (6 O) 3.66 -0.58 -0.44", "O 162 (In3Zn) 3.70 0.02 -0.41", "In 2 (6 O) 3.75 0.14 -0.01", "In 44 (5 O) 3.77 0.15 -0.17", "O 137 (In3Zn, was In2Zn) 3.82 -0.24 0.21", "In 10 (6 O) 3.84 -0.10 0.13"]}, "initial-state_shifts_in_r²SCAN_of_the_cell's_101_O": {"mean_change_from_the_perfect_film_of_the_12_within_4_Å_eV": -0.03, "greatest_eV": {"here": 0.79, "at_the_same_sites_in_the_perfect_film": 0.64}, "number_over_+0.8_eV": {"here": 0, "at_the_same_sites_in_the_perfect_film": 0}}, "rough_addition_to_the_shifts_beside_the_defect_if_it_were_alone,_with_no_background_or_free_carriers,_as_a_point_charge_in_the_film's_calculated_static_permittivity_eV": -0.19, "mean_seconds_for_one_hole_on_16_vCPUs,_with_the_last_two_starting_from_r²SCAN's_orbitals": {"the start in PBEsol": 307, "r²SCAN": 510, "LAK": 645, "HSE06": 3456}, "run_times": ["r²SCAN ground state, with core levels and field gradients, in VASP, 2 runs (174 atoms): 749 to 800 s each on 16 vCPUs (AMD EPYC).", "single points with a core hole in r²SCAN, then LAK, then HSE06, in VASP, 4 runs (174 atoms): 4,557 to 5,524 s each on 16 vCPUs (AMD EPYC).", "LAK ground state, with core levels and field gradients, in VASP (174 atoms): 898 s on 16 vCPUs (AMD EPYC).", "HSE06 ground state, with core levels and field gradients, in VASP (174 atoms): 3,048 s on 16 vCPUs (Intel Xeon)."]}